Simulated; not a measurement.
{"formula": "PtTi2Te6", "space_group": "P-31m", "property": "one free layer's structure and bands, and the energy to peel it off the crystal", "method": {"name": "r²SCAN+rVV10", "program": "dft", "known_error": "In our tests its exfoliation energies lay within the wide scatter of measurements for three crystals and 35% under the one measurement for a fourth, and of gapless layers only graphene has been compared, whose work function it put 0.3 eV too low."}, "notes": ["The layer's values leave out spin–orbit coupling.", "The shortest contact between the crystal's layers is Te–Te.", "The layer was relaxed with about 14 Å of vacuum between its images, keeping its symmetry, and wasn't tested for distortions or unstable vibrations. Its cell is converged to about 0.3% by its stress, with any steps made between relaxations in fixed cells.", "The space group and the ground state are the bulk crystal's, as are the sizes of the errors in the later notes, though their warnings about the method hold for the layer too."], "caution": "Some of these results are doubtful; see the notes after them.", "structure": {"free_layer": {"layer_group_in_its_standard_setting": "p-31m", "cell": {"a": 6.539, "b": 6.539, "gamma": 120.0}, "columns": ["element", "x", "y", "height_Å"], "atoms": [["Pt", 0.0, 0.0, 0.0], ["Ti", 0.3333, 0.6667, 0.0], ["Ti", 0.6667, 0.3333, 0.0], ["Te", 0.0, 0.3267, -1.673], ["Te", 0.3267, 0.0, -1.673], ["Te", 0.6733, 0.6733, -1.673], ["Te", 0.0, 0.6733, 1.673], ["Te", 0.3267, 0.3267, 1.673], ["Te", 0.6733, 0.0, 1.673]], "relaxed_in": "r²SCAN+rVV10"}, "bulk_crystal": {"cell": {"a": 6.568, "c": 6.782}, "sites": [["Pt", "1a", 0, 0, 0], ["Ti", "2c", "1/3", "2/3", 0], ["Te", "6k", 0.3281, 0, 0.2452]], "relaxed_in": "r²SCAN+rVV10", "starting_structure": "a calculated one from the Alexandria database"}}, "values": {"exfoliation_energy_meV_per_Å2": 18.9, "exfoliation_energy_meV_per_atom": 79, "exfoliation_energy_from_a_better_stacking_meV_per_Å2": 19.8, "layer_band_gap_eV": 0.0, "layer_work_function_eV": 4.64, "layer_magnetic_order": "none", "layer_thickness_between_outermost_nuclei_Å": 3.35, "layer_strain_when_freed_percent": -0.4, "layer_spacing_in_the_crystal_Å": 6.78, "shortest_contact_between_layers_Å": 4.07}, "ground_state": {"method": "r²SCAN+rVV10", "program": "dft", "energy_above_hull_meV_per_atom": 78, "magnetic_order": "none"}, "notes_on_the_results": {"notes": ["By an estimate from runs of rigid layers, the crystal would gain 0.8 meV/Å² by sliding its layers to another stacking."]}, "run_times": {"this_property": ["r²SCAN+rVV10 single point, 8 runs (9 atoms): from 7 s to 34 s (both of those: 810 k-points) on 16 vCPUs, summing to 2.5 min.", "r²SCAN+rVV10 single point, 2 runs (9 atoms, 81 k-points, cell with vacuum): 10 to 16 s each on 4 vCPUs.", "r²SCAN+rVV10 relaxation in a fixed cell, 3 runs (9 atoms, 81 k-points, cell with vacuum): from 7 s (4 steps) to 15 s (5 steps) on 16 vCPUs, summing to 36 s.", "r²SCAN+rVV10 single point with band energies (9 atoms, 81 k-points, bands at 54 k-points, cell with vacuum): 19 s on 16 vCPUs (Intel Xeon).", "Together these used 56 vCPU-minutes."]}}